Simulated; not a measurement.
{"formula": "Cs2Hg3I8", "space_group": "Cm", "property": "relaxed structure and ground state", "method": {"name": "PBEsol", "program": "dft", "in_general": "The crystal is relaxed with density functional theory in a plane-wave PAW code, using PBEsol, a GGA functional, with spin. DFT starts from a learned potential's guess (PET-MAD or PET-OMat) where that lies near the starting structure, and from the starting structure too where the guess goes far. A few collinear magnetic orders are tried wherever a moment survives, and the relaxation keeps the starting symmetry unless such an order lowers it. All this is at 0 K, for perfectly ordered crystals, without zero-point energy, spin–orbit coupling, a Hubbard U or long-range dispersion forces.", "caveats": ["Spin–orbit coupling, which is left out, may narrow this gap. In our tests on 207 iodides, pooled over methods from PBE and r²SCAN to hybrids and G₀W₀, it took 0.2 eV off the gap in the median, and up to 0.5."]}, "structure": {"cell": {"a": 7.341, "b": 21.87, "c": 7.699, "beta": 109.63}, "sites": [["Cs", "4b", 0, 0.1319, 0], ["Hg", "2a", 0.2139, 0, 0.5351], ["Hg", "4b", 0.3531, 0.1932, 0.6283], ["I", "2a", 0.3041, 0, 0.9072], ["I", "2a", 0.863, 0, 0.2646], ["I", "4b", 0.0037, 0.3077, 1.0036], ["I", "4b", 0.4394, 0.3078, 0.4898], ["I", "4b", 0.4529, 0.0957, 0.4447]], "relaxed_in": "PBEsol", "starting_structure": "a calculated one from the Materials Project", "before_relaxation": {"space_group": "Cm", "cell": {"a": 7.494, "b": 22.362, "c": 7.89, "beta": 109.2}, "sites": [["Cs", "4b", 0, 0.1328, 0], ["Hg", "2a", 0.2146, 0, 0.5385], ["Hg", "4b", 0.3611, 0.1924, 0.6295], ["I", "2a", 0.3013, 0, 0.9017], ["I", "2a", 0.8767, 0, 0.2675], ["I", "4b", 0.0023, 0.3075, 0.9974], ["I", "4b", 0.451, 0.306, 0.4931], ["I", "4b", 0.4538, 0.0957, 0.4472]]}}, "values": {"volume_Å3_per_atom": 44.77, "density_g_per_cm3": 5.37, "formation_energy_eV_per_atom": -0.7, "band_gap_eV": 1.65, "least_direct_gap_eV": 1.65, "magnetic_order": "none"}, "notes_on_the_results": {"notes": ["Relaxed Cs₂Hg₃I₈: space group Cm, 13 atoms in the primitive cell, 44.77 Å³ per atom, 5.37 g/cm³", "Neighbours: Cs has 8 I at 3.85 to 4.16 Å [1 more I at 4.85 Å]. Hg1 has 4 I (2 at 2.71 and 2 at 2.96 Å) [HgI₄, with angles of 90, 107, 108 and 130°]. Hg2 has 4 I at 2.73 to 2.88 Å [HgI₄ tetrahedron, angles 102 to 117°]. I1 and I2 have 1 Hg at 2.71 Å and 2 Cs at 3.85 to 3.86 Å. I3 has 1 Hg at 2.73 Å and 3 Cs (1 at 3.85, 1 at 3.88 and 1 at 3.92 Å). I4 has 2 Hg at 2.86 and 2.88 Å (101° apart) and 2 Cs at 4.02 and 4.16 Å. I5 has 2 Hg at 2.79 and 2.96 Å (98° apart) and 1 Cs at 3.97 Å.", "Formation energy: −0.700 eV per atom, from bcc Cs (space group Im-3m), solid Hg (space group R-3m) and solid I₂ (space group Cmce).", "Magnetism: no moments survive from a start with parallel spins.", "Band gap (PBEsol): 1.65 eV, direct, at Γ. Spin–orbit coupling, which is left out, may narrow this gap. In our tests on 207 iodides, pooled over methods from PBE and r²SCAN to hybrids and G₀W₀, it took 0.2 eV off the gap in the median, and up to 0.5."]}, "run_times": {"this_calculation": ["PBEsol single point (13 atoms, 15 k-points, spin-polarised): 29 s on 4 vCPUs (AMD EPYC).", "PBEsol relaxation (13 atoms, 15 k-points, 7 steps): 46 s on 4 vCPUs (AMD EPYC).", "PBEsol relaxation (13 atoms, 75 k-points, 2 steps): 11 s on 16 vCPUs (AMD EPYC).", "PBEsol single point with band energies (13 atoms, 20 k-points, bands at 53 k-points): 16 s on 16 vCPUs (AMD EPYC).", "PBEsol single point with band energies (13 atoms, 20 k-points, bands at 5 k-points): 19 s on 4 vCPUs (AMD EPYC).", "Together these used 13 vCPU-minutes."]}}